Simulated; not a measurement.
{"formula": "LiMgVO4", "space_group": "Cmcm", "property": "formation and cohesive energy", "units": {"formation energy": "eV per atom", "cohesive energy": "eV per atom"}, "notes": ["The measured volume is a single paper's, mostly at room temperature, and other papers' can differ from it by 1 or 2%.", "These energies are for 0 K, without zero-point motion, and without spin–orbit coupling unless their method names it.", "The starting structure is a measured one from the Crystallography Open Database, with 14 atoms in the primitive cell.", "The ground states with a U are in PBE+U (U = 2.4 eV on V).", "A method without structure_from relaxed the crystal itself. Its time sums all of its runs on this crystal, with any search of magnetic orders. A method with structure_from starts from that ground state, whose runs its time leaves out, and so does one with relaxed_again_from, which then relaxes the crystal by its own method. Runs on elements and free atoms, which many crystals share, are mostly left out too. Machines differ, so like runs' times can differ severalfold. K-points are counted before symmetry."], "calculated": {"the local density approximation": [{"method": "LDA", "program": "dft", "notes": ["Its PAW files were made for PBE, and in tests two programs' LDA formation energies typically differed by 0.01 eV per atom, and by 0.02 in oxides."], "values": {"formation energy": -2.799}, "volume_above_measured_percent": -5.0, "vCPU_hours": 0.034, "longest_run": "LDA single point (14 atoms, 288 k-points): 9 s on 4 vCPUs (AMD EPYC)"}], "GGAs": [{"method": "BLYP", "program": "dft", "values": {"formation energy": -2.71}, "volume_above_measured_percent": 4.6, "vCPU_hours": 0.041, "longest_run": "BLYP relaxation (14 atoms, 60 k-points, 7 steps): 9 s on 4 vCPUs (AMD EPYC)"}, {"method": "PBE", "program": "dft", "values": {"formation energy": -2.527}, "volume_above_measured_percent": 2.5, "vCPU_hours": 0.033, "longest_run": "PBE relaxation (14 atoms, 60 k-points, 6 steps): 7 s on 4 vCPUs (AMD EPYC)"}, {"method": "PBEsol", "program": "dft", "values": {"formation energy": -2.563}, "volume_above_measured_percent": -0.8, "vCPU_hours": 0.036, "longest_run": "PBEsol single point (14 atoms, 288 k-points): 9 s on 4 vCPUs (AMD EPYC)"}, {"method": "revPBE", "program": "dft", "values": {"formation energy": -2.403}, "volume_above_measured_percent": 5.7, "vCPU_hours": 0.041, "longest_run": "revPBE single point (14 atoms, 240 k-points): 11 s on 4 vCPUs (AMD EPYC)"}, {"method": "RPBE", "program": "dft", "values": {"formation energy": -2.399}, "volume_above_measured_percent": 6.5, "vCPU_hours": 0.041, "longest_run": "RPBE single point (14 atoms, 240 k-points): 10 s on 4 vCPUs (AMD EPYC)"}], "GGAs with dispersion forces": [{"method": "PBE+D3", "program": "dft", "values": {"formation energy": -2.563}, "volume_above_measured_percent": -0.7, "vCPU_hours": 0.033, "longest_run": "PBE+D3 relaxation (14 atoms, 60 k-points, 6 steps): 7 s on 4 vCPUs (AMD EPYC)"}, {"method": "revPBE+D3", "program": "dft", "values": {"formation energy": -2.477}, "volume_above_measured_percent": -0.8, "vCPU_hours": 0.041, "longest_run": "revPBE+D3 single point (14 atoms, 288 k-points): 9 s on 4 vCPUs (AMD EPYC)"}], "meta-GGAs": [{"method": "r²SCAN", "program": "dft", "values": {"formation energy": -2.735, "cohesive energy": 5.5}, "volume_above_measured_percent": -0.9, "vCPU_hours": 0.051, "longest_run": "r²SCAN single point (14 atoms, 288 k-points): 11 s on 4 vCPUs (AMD EPYC)"}, {"method": "r²SCAN+D3", "program": "dft", "values": {"formation energy": -2.756}, "volume_above_measured_percent": -2.3, "vCPU_hours": 0.039, "longest_run": "r²SCAN+D3 relaxation (14 atoms, 60 k-points, 7 steps): 9 s on 4 vCPUs (AMD EPYC)"}, {"method": "r²SCAN+D4", "program": "dft", "values": {"formation energy": -2.773}, "volume_above_measured_percent": -1.8, "vCPU_hours": 0.043, "longest_run": "r²SCAN+D4 relaxation (14 atoms, 60 k-points, 7 steps): 10 s on 4 vCPUs (AMD EPYC)"}, {"method": "r²SCAN+rVV10", "program": "dft", "values": {"formation energy": -2.768, "cohesive energy": 5.59}, "volume_above_measured_percent": -1.9, "vCPU_hours": 0.067, "longest_run": "r²SCAN+rVV10 relaxation (14 atoms, 60 k-points, 7 steps): 21 s on 4 vCPUs (Intel Xeon Platinum 8488C)"}], "functionals with a Hubbard U": [{"method": "PBE+U", "program": "dft", "is_fitted_to_such_measurements": true, "notes": ["The reference energies of O₂, F₂, Cl₂ and each metal with a U, and most values of U, were fitted to measured formation enthalpies, which may have included this crystal's."], "values": {"formation energy": -2.653}, "volume_above_measured_percent": 2.6, "vCPU_hours": 0.047, "longest_run": "PBE+U relaxation (14 atoms, 60 k-points, 7 steps): 10 s on 4 vCPUs (AMD EPYC)"}], "hybrid functionals": [{"method": "B3LYP", "program": "dft", "values": {}, "volume_above_measured_percent": 1.0, "vCPU_hours": 0.19, "longest_run": "B3LYP relaxation (14 atoms, 3×3×3 k-mesh, 6 steps): 20 s on 16 vCPUs (AMD EPYC)"}, {"method": "HSE06", "program": "dft", "values": {"formation energy": -2.599}, "volume_above_measured_percent": -0.9, "vCPU_hours": 0.21, "longest_run": "HSE06 relaxation (14 atoms, 3×3×3 k-mesh, 5 steps): 21 s on 16 vCPUs (Intel Xeon)", "notes_on_the_results": {"notes": ["Its formation energy is from bcc Li (space group Im-3m), hcp Mg (space group P6_3/mmc), bcc V (space group Im-3m, ferromagnetic in the lowest state that our search found in HSE06, unlike the real metal; the moments lower it by about 35 meV per atom) and O₂ molecules."]}}, {"method": "HSE06+D3", "program": "dft", "values": {"formation energy": -2.617}, "volume_above_measured_percent": -4.2, "vCPU_hours": 0.21, "longest_run": "r²SCAN+rVV10 relaxation (14 atoms, 60 k-points, 7 steps): 21 s on 4 vCPUs (Intel Xeon Platinum 8488C)", "notes_on_the_results": {"notes": ["Its formation energy is from bcc Li (space group Im-3m), hcp Mg (space group P6_3/mmc), bcc V (space group Im-3m, ferromagnetic in the lowest state that our search found in HSE06+D3, unlike the real metal; the moments lower it by about 35 meV per atom) and O₂ molecules."]}}, {"method": "HSEsol", "program": "dft", "values": {"formation energy": -2.65}, "volume_above_measured_percent": -3.2, "vCPU_hours": 0.29, "longest_run": "HSEsol relaxation (14 atoms, 3×3×3 k-mesh, 5 steps): 37 s on 16 vCPUs (AMD EPYC)", "notes_on_the_results": {"notes": ["Its formation energy is from bcc Li (space group Im-3m), hcp Mg (space group P6_3/mmc), bcc V (space group Im-3m, ferromagnetic in the lowest state that our search found in HSEsol, unlike the real metal) and O₂ molecules."]}}, {"method": "PBE0", "program": "dft", "values": {}, "volume_above_measured_percent": -0.9, "vCPU_hours": 0.18, "longest_run": "PBE0 relaxation (14 atoms, 3×3×3 k-mesh, 5 steps): 18 s on 16 vCPUs (AMD EPYC)"}, {"method": "r²SCAN0", "program": "dft", "values": {}, "volume_above_measured_percent": -2.8, "vCPU_hours": 0.22, "longest_run": "r²SCAN0 relaxation (14 atoms, 3×3×3 k-mesh, 7 steps): 24 s on 16 vCPUs (AMD EPYC)"}, {"method": "r²SCANh", "program": "dft", "values": {}, "volume_above_measured_percent": -1.7, "vCPU_hours": 0.19, "longest_run": "r²SCANh relaxation (14 atoms, 3×3×3 k-mesh, 6 steps): 20 s on 16 vCPUs (AMD EPYC)"}]}}